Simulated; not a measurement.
{"formula": "BaIrZn2Al", "space_group": "P4/mmm", "property": "electric field gradients and quadrupole couplings", "method": {"name": "r²SCAN", "program": "dft", "known_error": "These runs use's own PAW data, which differ from the ground state's."}, "notes": ["The gradients are for atoms at rest. Vzz is the tensor's principal value of largest size. A coupling is the size of eQVzz/h, for the isotope's tabulated quadrupole moment Q (Stone, IAEA, INDC(NDS)-0833, 2021).", "Spin–orbit coupling is left out, which can move the gradients at and beside Ir. In our tests it moved some heavy elements' by next to nothing, and Bi's in Bi₂Se₃ by over half."], "caution": "Some of these results are doubtful; see the notes after them.", "values": {"sites": {"Ba": {"Vzz_1e21_V_per_m2": 0.62, "asymmetry": 0.0, "isotope": "137Ba", "quadrupole_coupling_size_MHz": 3.55, "highest_NQR_line_MHz": 1.78}, "Ir": {"Vzz_1e21_V_per_m2": 5.45, "asymmetry": 0.0, "Vzz_axis": "along c (towards a neighbouring Al)", "isotope": "191Ir", "quadrupole_coupling_size_MHz": 108, "highest_NQR_line_MHz": 53.8}, "Zn": {"Vzz_1e21_V_per_m2": -16.6, "asymmetry": 0.0, "isotope": "67Zn", "quadrupole_coupling_size_MHz": 48.9, "highest_NQR_line_MHz": 14.7}, "Al": {"Vzz_1e21_V_per_m2": -8.14, "asymmetry": 0.0, "isotope": "27Al", "quadrupole_coupling_size_MHz": 28.9, "highest_NQR_line_MHz": 8.66}}}, "structure": {"cell": {"a": 4.932, "c": 4.728}, "sites": [["Ba", "1a", 0, 0, 0], ["Ir", "1d", 0.5, 0.5, 0.5], ["Zn", "2e", 0, 0.5, 0.5], ["Al", "1c", 0.5, 0.5, 0]], "relaxed_in": "r²SCAN", "starting_structure": "a calculated one from the Alexandria database"}, "ground_state": {"method": "r²SCAN", "program": "dft", "energy_above_hull_meV_per_atom": 53, "magnetic_order": "none"}, "notes_on_the_results": {"notes": ["At Ir, a coarser mesh of k-points changes the gradient by 12%.", "By Löwdin's projections in the DFT code, Ir's d orbitals hold 8.39 electrons, and dxy + dx²−y² − (dxz + dyz)/2 − dz² is +0.14, with z along the axis of Vzz. These counts move charge from anions to cations, so they compare only between sites with like neighbours, and to about 0.03 electron. A positive imbalance makes Vzz more positive, but uneven p orbitals, which aren't counted, often outweigh it.", "The gradient at Ir is less sure than the known error says.", "At Ba, Zn and Al, a coarser mesh of k-points may change the gradient by up to a quarter, or by 0.04 × 10²¹ V/m² where it is small."]}, "run_times": {"this_property": ["r²SCAN single point with electric field gradients (5 atoms, 3,528 k-points): 21 s on 4 vCPUs (Intel Xeon).", "r²SCAN single point with electric field gradients on a coarser k-mesh as a check (5 atoms, 1,600 k-points): 10 s on 4 vCPUs (Intel Xeon).", "r²SCAN single point (5 atoms, 700 k-points): 17 s on 4 vCPUs (Intel Xeon).", "Together these used 3.2 vCPU-minutes."]}}